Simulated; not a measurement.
{"formula": "Cu2Au4Al3", "space_group": "C2/c", "property": "orbital make-up of the electronic states", "method": {"name": "r²SCAN, with Löwdin's projections of the states", "program": "our DFT code", "known_error": "In our tests on 61 crystals, our DFT code and VASP agreed within 0.05 eV on a centre and 1 point on a share nine times in ten, but another choice of orbitals often changes a share by 10 to 60% of itself, and typically moves a centre by 0.1 eV, or by 0.3 for an early metal's d and 0.7 for a metal's p."}, "notes": ["Our DFT code projects the states on free atoms' orbitals, made orthogonal by Löwdin's method, and our own script averages over energy, so counts and shares are approximate.", "A shell's centre is the mean energy of the middle 80% of its filled states, over all its element's atoms, and its marks are the means around their 10% and 90% points. Its count includes its share of the bonds, so a formally empty shell has one too.", "Energies are from the Fermi level, and states are counted down to −12 eV, or −17 for Al 3p. A shell may have gaps between its marks, so its centre is a mean and needn't be a level. Weight in a distant band can pull a mark far out, and the centre too.", "Densities of states are of both spins, and are converged to about 5%, except beside narrow peaks and in dips. Those at the Fermi level are averaged over about 0.1 eV, so beside a steep edge they take in its tail.", "These states are calculated without spin–orbit coupling, which would split Au 5d."], "caution": "Some of these results are doubtful; see the notes after them.", "values": {"filled_shells": {"Cu 3d": {"electrons_per_atom": 9.8, "centre_eV": -3.38, "lower_mark_eV": -5.2, "upper_mark_eV": -2.5}, "Au 5d": {"electrons_per_atom": 9.6, "centre_eV": -5.51, "lower_mark_eV": -7.0, "upper_mark_eV": -3.4}, "Al 3p": {"electrons_per_atom": 2.5, "centre_eV": -4.53, "lower_mark_eV": -8.4, "upper_mark_eV": -0.8}}, "states_at_the_fermi_level_per_eV_per_atom": 0.27, "mean_states_per_eV_per_atom_in_ranges_from_the_fermi_level": {"−1.5 to 0 eV": 0.28, "−0.3 to 0 eV": 0.27, "0 to 0.3 eV": 0.26, "0 to 1.5 eV": 0.27}, "shares_at_the_fermi_level_percent": {"Al 3p": 40, "Au 5d": 13, "Cu 3d": 6, "the rest": 41}, "states_at_the_fermi_level_per_eV_per_atom_of_its_element": {"Cu 3d": 0.074, "Au 5d": 0.077, "Al 3p": 0.32}}, "structure": {"cell": {"a": 13.796, "b": 9.14, "c": 4.576, "beta": 103.2}, "sites": [["Cu", "8f", 0.2077, 0.1359, 0.384], ["Au", "8f", 0.0918, 0.3913, 0.4627], ["Au", "8f", 0.1069, 0.1193, 0.8193], ["Al", "4e", 0, 0.1399, 0.25], ["Al", "8f", 0.194, 0.3722, 0.0424]], "relaxed_in": "r²SCAN", "starting_structure": "a calculated one from the Alexandria database"}, "ground_state": {"method": "r²SCAN", "program": "our DFT code", "energy_above_hull_meV_per_atom": 50, "magnetic_order": "none"}, "notes_on_the_results": {"notes": ["Within 1.5 eV of the Fermi level the density of states, per eV and atom and averaged over about 0.1 eV, is highest (0.33) at the lower end of that range. Within 1.5 eV of the Fermi level it is lowest (0.26) at −0.45 eV.", "The rest of the states lies in shells that aren't named, such as most elements' outer s, or in no orbital, as between the atoms. At the Fermi level it is so large that the named shells are a poor description. Most metals' empty p shells aren't projected on, so their neighbours' counts and shares take in part of that weight."]}, "run_times": {"this_property": ["Our DFT code, r²SCAN single point with density of states (18 atoms, 200 k-points, 1,215-point k-mesh for the density of states): 77 s on 16 vCPUs (AMD EPYC)."]}}